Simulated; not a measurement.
{"series": "Loss of an alkene from X in LiX, in the gas", "what_changes": "the ligand X", "about": "These values are gathered from the members' own records, and the series may have further members that aren't given here. A pair of members is compared in the methods that have both. The methods disagree on it if two put it in opposite orders, each by more than any stated margin, and it's otherwise too close to tell if one is within that margin. Signs are counted likewise. A percentage is null where the mean size is within the margin. Agreement between methods doesn't show that they're right.", "quantities": [{"quantity": "the reaction's enthalpy at 298 K, in kJ/mol", "methods_and_checks": ["Single points, in Gaussian bases, on PBE0-D3(BJ) structures, with shared vibrational and spin–orbit terms. CCSD(T) is in a triple-zeta basis, with MP2's correction to quadruple zeta. A member may never have been made. The check that follows covers only the members that are marked as within it. On 16 measured enthalpies of reductive elimination (of H2, CH4, SiH4 or a halogen, mostly from groups 13 and 14), ωB97M-V is off by a mean of 11 kJ/mol (3.7%), and passes the marks that were set beforehand."], "members": [{"member": "Li(NEtMe) (X = NEtMe, ethylmethylamido)", "ωB97M-V": 86.5, "PBE0-D3(BJ)": 103.9, "r²SCAN-D4": 95.9, "ωB97M(2)": 88.6, "CCSD(T)": 83.5}, {"member": "Li(NEt2) (X = NEt2, diethylamido)", "ωB97M-V": 84.4, "PBE0-D3(BJ)": 100.9, "r²SCAN-D4": 92.2, "ωB97M(2)": 86.8, "CCSD(T)": 81.2}, {"member": "Li(OEt) (X = OEt, ethoxo)", "ωB97M-V": 57.5, "PBE0-D3(BJ)": 73.2, "r²SCAN-D4": 66.7, "ωB97M(2)": 58.3, "CCSD(T)": 52.1}, {"member": "Li(OiPr) (X = OiPr, isopropoxo)", "ωB97M-V": 62.7, "PBE0-D3(BJ)": 73.9, "r²SCAN-D4": 69.7, "ωB97M(2)": 64.5, "CCSD(T)": 59.8}, {"member": "Li(OtBu) (X = OtBu, tert-butoxo)", "ωB97M-V": 64.6, "PBE0-D3(BJ)": 71.3, "r²SCAN-D4": 69.3, "ωB97M(2)": 67.1, "CCSD(T)": 63.8}], "agreement": {"margin": 4.0, "all methods": {"on_each_member's_sign": {"agree": 5, "disagree": 0}, "on_each_pair's_order": {"agree": 6, "disagree": 0, "too_close_to_tell": 4}}, "PBE0-D3(BJ) against ωB97M-V": {"on_each_member's_sign": {"agree": 5, "disagree": 0}, "on_each_pair's_order": {"agree": 6, "disagree": 0, "too_close_to_tell": 4}, "mean_difference": 13.5, "mean_absolute_difference_as_percent_of_the_mean_size": 19.0, "mean_absolute_difference_in_changes_between_members_as_percent_of_their_mean_size": 33.5}, "r²SCAN-D4 against ωB97M-V": {"on_each_member's_sign": {"agree": 5, "disagree": 0}, "on_each_pair's_order": {"agree": 6, "disagree": 0, "too_close_to_tell": 4}, "mean_difference": 7.62, "mean_absolute_difference_as_percent_of_the_mean_size": 10.7, "mean_absolute_difference_in_changes_between_members_as_percent_of_their_mean_size": 14.6}, "ωB97M(2) against ωB97M-V": {"on_each_member's_sign": {"agree": 5, "disagree": 0}, "on_each_pair's_order": {"agree": 8, "disagree": 0, "too_close_to_tell": 2}, "mean_difference": 1.92, "mean_absolute_difference_as_percent_of_the_mean_size": 2.7, "mean_absolute_difference_in_changes_between_members_as_percent_of_their_mean_size": 5.0}, "CCSD(T) against ωB97M-V": {"on_each_member's_sign": {"agree": 5, "disagree": 0}, "on_each_pair's_order": {"agree": 8, "disagree": 0, "too_close_to_tell": 2}, "mean_difference": -3.06, "mean_absolute_difference_as_percent_of_the_mean_size": 4.3, "mean_absolute_difference_in_changes_between_members_as_percent_of_their_mean_size": 11.9}}}, {"quantity": "the saddle point's enthalpy over the separate reactants at 298 K, in kJ/mol", "methods_and_checks": ["Single points, in Gaussian bases, on PBE0-D3(BJ) structures, with shared vibrational and spin–orbit terms. CCSD(T) is in a triple-zeta basis, with MP2's correction to quadruple zeta. A member may never have been made. The check that follows covers only the members that are marked as within it. A check on 9 measured activation energies (of β-hydride elimination from alkyls of B, Al and Ga, and of the decay of SiH4, Si2H6 and GeH4) missed its marks, as only 5 gave a saddle in PBE0. With ωB97M-V added for such saddles, 9 of the same cases give one, and ωB97M-V is off by a mean of 10 kJ/mol (6.3%), and most on Si2H6, whose saddle lies under its products. Its changes between like molecules are 83% off, and too few are clear for a verdict."], "members": [{"member": "Li(OEt) (X = OEt, ethoxo)", "ωB97M-V": 241.5, "PBE0-D3(BJ)": 238.0, "r²SCAN-D4": 235.4, "ωB97M(2)": 244.4, "CCSD(T)": 244.0}, {"member": "Li(OiPr) (X = OiPr, isopropoxo)", "ωB97M-V": 241.6, "PBE0-D3(BJ)": 235.0, "r²SCAN-D4": 234.0, "ωB97M(2)": 245.1, "CCSD(T)": 243.5}, {"member": "Li(OtBu) (X = OtBu, tert-butoxo)", "ωB97M-V": 243.2, "PBE0-D3(BJ)": 235.8, "r²SCAN-D4": 235.3, "ωB97M(2)": 247.0, "CCSD(T)": 245.6}], "agreement": {"margin": 4.0, "all methods": {"on_each_member's_sign": {"agree": 3, "disagree": 0}, "on_each_pair's_order": {"agree": 0, "disagree": 0, "too_close_to_tell": 3}}, "PBE0-D3(BJ) against ωB97M-V": {"on_each_member's_sign": {"agree": 3, "disagree": 0}, "on_each_pair's_order": {"agree": 0, "disagree": 0, "too_close_to_tell": 3}, "mean_difference": -5.83, "mean_absolute_difference_as_percent_of_the_mean_size": 2.4, "mean_absolute_difference_in_changes_between_members_as_percent_of_their_mean_size": null}, "r²SCAN-D4 against ωB97M-V": {"on_each_member's_sign": {"agree": 3, "disagree": 0}, "on_each_pair's_order": {"agree": 0, "disagree": 0, "too_close_to_tell": 3}, "mean_difference": -7.2, "mean_absolute_difference_as_percent_of_the_mean_size": 3.0, "mean_absolute_difference_in_changes_between_members_as_percent_of_their_mean_size": null}, "ωB97M(2) against ωB97M-V": {"on_each_member's_sign": {"agree": 3, "disagree": 0}, "on_each_pair's_order": {"agree": 0, "disagree": 0, "too_close_to_tell": 3}, "mean_difference": 3.4, "mean_absolute_difference_as_percent_of_the_mean_size": 1.4, "mean_absolute_difference_in_changes_between_members_as_percent_of_their_mean_size": null}, "CCSD(T) against ωB97M-V": {"on_each_member's_sign": {"agree": 3, "disagree": 0}, "on_each_pair's_order": {"agree": 0, "disagree": 0, "too_close_to_tell": 3}, "mean_difference": 2.27, "mean_absolute_difference_as_percent_of_the_mean_size": 0.9, "mean_absolute_difference_in_changes_between_members_as_percent_of_their_mean_size": null}}}]}